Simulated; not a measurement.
{"formula": "AuScOSe", "space_group": "P222_1", "property": "effective masses", "method": {"name": "r²SCAN without spin–orbit coupling or phonons, as the bare bands' conductivity masses, averaged over each edge's carriers at 300 K", "program": "The DFT code and BoltzTraP2 26.3.1", "known_error": "In our tests against HSE06 with spin–orbit coupling, r²SCAN's mean masses were 8% off for the electrons of 12 semiconductors and 13% off for the holes of nine, which were mostly too light."}, "notes": ["A carrier's mass is the harmonic mean over directions.", "The distance to the next band is the least at one k-point, among the states within 0.1 eV of the edge.", "Spin–orbit coupling on its heavy atoms can change the masses markedly.", "Coordinates of k are in the reciprocal axes of the conventional cell.", "The remaining notes are on the crystal's structure and ground state.", "In our tests on compounds of Rh, Ir, Pd, Pt or Au with oxygen or a halogen, the gap in r²SCAN was typically 30 to 50% narrower than HSE06's, which may itself be too wide."], "values": {"electron_mass_mₑ": 1.8, "electron_masses_by_direction_mₑ": {"along a": 1.2, "along c": 1.2, "along b": 25}, "electron_density_of_states_mass_mₑ": 2.2, "effective_density_of_conduction_states_at_300_K_per_cm3": 8.4e+19, "conduction_bottom_at": "zone-boundary point k = (0, 0.5, 0)", "distance_to_the_next_conduction_band_eV": 0.12, "hole_mass_mₑ": 0.73, "hole_masses_by_direction_mₑ": {"along c": 0.45, "along a": 0.7, "along b": 2.3}, "hole_density_of_states_mass_mₑ": 1.5, "effective_density_of_valence_states_at_300_K_per_cm3": 4.6e+19, "valence_top_at": "near k = (0.5, 0, 0.46)", "distance_to_the_next_valence_band_eV": 0.0}, "structure": {"cell": {"a": 5.471, "b": 10.608, "c": 5.463}, "sites": [["Au", "2a", 0.333, 0, 0], ["Au", "2c", 0, 0.2347, 0.25], ["Sc", "2c", 0, 0.5842, 0.25], ["Sc", "2d", 0.5, 0.4145, 0.25], ["O", "2b", 0.2469, 0.5, 0], ["O", "2b", 0.7471, 0.5, 0], ["Se", "4e", 0.3123, 0.2266, 0.9472]], "relaxed_in": "r²SCAN", "starting_structure": "a calculated one from the Open Quantum Materials Database"}, "ground_state": {"method": "r²SCAN", "program": "dft", "energy_above_hull_meV_per_atom": 104, "magnetic_order": "none"}, "notes_on_the_results": {"notes": ["The remaining notes are on the crystal's structure and ground state.", "The crystal's relaxation began in space group P2_1 with 16 atoms in the primitive cell, and ended within 0.03 Å of the higher symmetry of space group P222_1."]}, "run_times": {"this_property": ["r²SCAN single point with band energies, 6 runs (16 atoms, 36 k-points): from 13 s (bands at 54 k-points) to 48 s (bands at 320 k-points) on 16 vCPUs (AMD EPYC), summing to 3.3 min.", "r²SCAN single point with band energies (16 atoms, 36 k-points, bands at 1 k-point): 14 s on 4 vCPUs (AMD EPYC).", "BoltzTraP2, band interpolation and Boltzmann transport (16 atoms, 9 bands, 800 irreducible k-points): 23 s on 4 vCPUs (AMD EPYC).", "Together these used 55 vCPU-minutes."]}}